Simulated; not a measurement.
{"material": "amorphous SiO₂/largely crystalline HfO₂ with an oxide layer of 75% Ho and 25% U", "family": "dipole layers between amorphous silica and largely crystalline hafnia", "design": {"dopant": "U", "codopant": "Ho", "share": 75}, "added_cations_1e14_per_cm2": {"Ho": 5.44, "U": 1.81}, "method": "Learned potentials made this structure. NEP89 quenched the two films, and PET-MAD relaxed them, and then, with every mass set to 25 u, melted the middle of the stack at 5000 K, held it at 3200 K for 4.5 ps, cooled it to 1400 K in 9 ps and then to 100 K, and relaxed it. r²SCAN in our DFT code at 500 eV (PAW, Γ point, dipole correction) then relaxed it for up to 12 steps, towards 0.12 eV/Å. Atoms tagged 0 stayed where the potentials put them, and those tagged 2 moved as one body. The undoped stacks' and crystalline oxides' values were calculated beforehand in our DFT code, with the same PAW files. A threshold shift is the vacuum step of a blank, which is the same stack with a layer of HfO₂, less this stack's. The learned potential is poor for open 4f shells, so it melted Y in place of Ho, and only the DFT relaxation tells the two apart. There Ho is trivalent, with its 4f electrons held in the core, so their levels are left out of the gap.", "check_against_measurements": "This method missed its check: for six elements, differences between mean shifts were 0.32 V off, where 0.25 was allowed and predicting no change gives 0.44. That supports a large change's direction, and not its size. The other quantities are unchecked. No measured shift was compared for Ho. No measured shift was compared for U.", "limits": "There is no silicon channel, gate metal or fixed charge, and the layer was put at the interface by hand. The potentials have no explicit long-range electrostatics. PET-MAD's energies favour large dipoles more than r²SCAN's do, so it probably exaggerates differences between layers. The slab's free faces can set its gap. The melt's height is fixed by an assumed volume for each oxide, which the added thickness mostly repeats.", "note": "This is one small glass. Its step scatters from glass to glass by 0.6 to 1.2 V, depending on the layer, so only the mean of many is a prediction. A state's shares are as our DFT code divides it among the atoms, and another division would give other shares.", "caution": "Some of these results are doubtful; see the notes after them.", "zero_of_the_shifts": "The blank only adds HfO₂ to HfO₂, which should shift nothing, yet its vacuum step lies 0.26 ± 0.05 V from that of the stack with no layer, for an unknown cause. So the zero of these shifts is unsure by about that much, and those from the blank were mostly more negative than the measured ones. This layer's mean shift is negative from the blank and positive from the stack with no layer, so the calculation doesn't show which way it moves a threshold.", "threshold_shift_of_all_cells_V": {"mean": -0.225, "standard_error": 0.073, "cells": 126, "mean_from_the_stack_with_no_layer": 0.042}, "r2SCAN": {"vacuum_step_hafnia_less_silica_eV": -1.855, "slab_gap_eV": 1.446, "highest_filled_state_shares": {"Si": 0.0, "O": 0.93, "Hf": 0.05, "Ho": 0.01, "U": 0.01}, "lowest_empty_state_shares": {"Si": 0.0, "O": 0.12, "Hf": 0.01, "Ho": 0.0, "U": 0.87}, "threshold_shift_V": 0.022, "largest_force_left_eV_per_angstrom": 0.089, "dopants": {"Ho": {"effective_coordination_number": 5.32, "oxygen_bond_angstrom": 2.252, "share_of_its_oxygens_on_Si": 0.43, "share_of_its_oxygens_on_Hf": 0.68}, "U": {"effective_coordination_number": 5.11, "oxygen_bond_angstrom": 2.059, "share_of_its_oxygens_on_Si": 0.5, "share_of_its_oxygens_on_Hf": 0.33}}, "Si_O_Si_bridges": 39, "oxygens_on_one_Si": 18, "O_O_bonds": 0}, "structure_from_the_learned_potentials": {"cell_angstrom": [10.5, 10.5, 30.0], "elements": "Si O O O O Si O Si O O O O O O O O Si O O O O Si Si O Si Si Si Si O O O O O O O O O Si O O O Si Si O O O Si O Si Si Si Si O O Si O O O O O O O Si Si O O Si Si O Si O O Hf O O O Hf O O Hf O Hf Hf Hf O O O Hf Hf Hf O O O O O O O O O O O Hf O Hf Hf O O O Hf Hf O Hf O Hf O O O O O Hf Hf O O O O O Hf O O O O Hf Hf O Hf O O O O O O O Hf Hf Ho O Ho U O O O O Ho O O O O O Ho O Ho O O O O Ho U", "tags": "11111001100110100000000001110111011111111100100110011011011010110000000121211111112121121212121212212222112111111121222221222111221221112222122211111111111111111111111", "positions_angstrom": [[2.635, 9.672, 10.999], [5.742, 3.737, 11.24], [7.583, 8.924, 12.494], [2.554, 8.11, 10.687], [3.984, 10.405, 10.52], [8.188, 0.898, 6.971], [1.486, 5.811, 5.322], [4.74, 3.108, 12.38], [0.633, 7.215, 12.168], [5.612, 6.841, 7.319], [10.018, 4.666, 8.582], [8.209, 3.328, 10.377], [1.8, 2.696, 17.243], [2.063, 1.444, 7.942], [8.939, 9.082, 10.344], [3.98, 1.221, 5.994], [5.26, 0.381, 6.564], [0.76, 6.857, 7.638], [5.217, 0.581, 8.165], [10.128, 4.132, 6.075], [8.543, 2.496, 7.298], [6.962, 6.324, 8.117], [1.515, 7.2, 6.232], [6.756, 0.891, 6.159], [4.861, 9.972, 9.273], [1.851, 6.737, 11.204], [9.333, 2.157, 10.728], [5.53, 0.601, 14.05], [9.312, 0.175, 5.997], [4.481, 4.306, 13.465], [6.714, 7.806, 14.931], [2.909, 5.836, 11.998], [3.102, 7.544, 6.445], [10.101, 9.627, 12.695], [3.295, 2.588, 11.915], [2.312, 10.039, 12.522], [6.283, 9.432, 9.866], [8.32, 5.078, 15.921], [1.485, 0.046, 10.25], [10.212, 1.607, 9.398], [6.62, 5.402, 9.423], [3.234, 6.969, 15.97], [1.259, 4.335, 6.036], [4.125, 8.691, 8.58], [1.422, 5.832, 9.942], [7.865, 5.227, 7.252], [2.407, 1.551, 6.312], [9.95, 9.896, 16.35], [0.177, 8.227, 13.368], [0.943, 5.465, 8.459], [9.067, 4.085, 7.331], [7.757, 9.154, 9.25], [4.746, 9.861, 13.355], [0.387, 9.993, 7.861], [8.746, 9.812, 11.787], [9.993, 5.049, 15.888], [1.448, 0.438, 5.616], [8.525, 0.885, 11.43], [9.466, 7.514, 14.205], [7.754, 7.709, 8.55], [10.416, 2.653, 11.792], [8.077, 10.421, 8.316], [7.079, 4.492, 10.71], [3.979, 5.809, 13.21], [0.643, 8.482, 5.679], [5.111, 9.277, 6.24], [0.287, 9.986, 6.238], [4.492, 8.036, 7.123], [2.027, 2.975, 5.578], [0.948, 0.635, 8.863], [1.867, 4.512, 7.539], [3.162, 6.302, 14.513], [8.481, 9.725, 23.139], [4.433, 0.705, 15.345], [4.6, 9.718, 24.625], [0.883, 0.825, 18.843], [7.619, 9.443, 19.158], [6.749, 9.556, 17.289], [8.721, 9.686, 20.968], [2.219, 9.641, 19.385], [9.858, 2.065, 16.507], [5.07, 7.891, 20.565], [0.646, 0.963, 24.236], [0.954, 0.744, 16.622], [7.366, 0.976, 22.856], [9.427, 6.184, 20.857], [1.084, 4.592, 19.0], [5.898, 0.971, 24.25], [10.09, 4.286, 20.546], [3.238, 6.209, 23.145], [3.49, 9.765, 21.042], [1.791, 9.711, 24.664], [6.038, 2.629, 20.429], [4.6, 6.212, 24.627], [3.544, 6.26, 20.87], [1.792, 6.208, 24.664], [9.286, 8.391, 18.701], [7.045, 6.224, 24.678], [1.795, 2.709, 24.663], [0.74, 9.834, 20.831], [4.65, 4.468, 22.662], [0.648, 7.961, 24.241], [4.646, 0.966, 22.664], [0.647, 4.461, 24.24], [0.075, 3.746, 17.246], [8.166, 6.442, 16.801], [4.603, 2.72, 24.619], [7.646, 5.648, 11.768], [4.808, 1.006, 20.662], [10.134, 8.069, 20.494], [8.472, 0.953, 18.896], [10.023, 0.968, 20.442], [1.323, 7.791, 19.449], [2.368, 2.751, 19.277], [9.893, 0.975, 22.652], [3.504, 2.663, 21.069], [9.898, 7.97, 22.657], [4.65, 7.96, 22.667], [9.85, 9.724, 24.61], [5.897, 4.471, 24.252], [8.483, 6.224, 23.145], [9.214, 3.915, 18.749], [7.368, 7.972, 22.859], [7.046, 2.722, 24.672], [7.043, 9.722, 24.669], [6.035, 6.187, 21.065], [5.029, 4.586, 20.592], [6.009, 9.929, 20.365], [2.119, 0.961, 22.848], [9.852, 6.219, 24.618], [8.777, 2.743, 20.991], [8.481, 2.725, 23.141], [3.236, 9.712, 23.147], [0.829, 2.624, 20.654], [3.052, 9.776, 14.444], [2.368, 9.955, 17.248], [9.895, 4.473, 22.656], [2.124, 7.959, 22.855], [7.368, 4.478, 22.861], [2.12, 4.46, 22.85], [6.16, 1.628, 17.697], [9.854, 2.721, 24.612], [5.899, 7.968, 24.254], [3.236, 2.712, 23.142], [10.185, 7.694, 16.386], [3.925, 8.351, 18.88], [2.73, 6.212, 18.739], [7.271, 2.95, 18.646], [3.728, 4.224, 19.051], [1.314, 8.511, 14.493], [6.429, 4.656, 18.92], [5.534, 1.938, 13.151], [1.557, 1.671, 12.624], [3.956, 8.446, 15.801], [6.574, 7.737, 19.175], [7.604, 5.238, 14.493], [4.248, 6.196, 16.988], [1.785, 6.885, 16.735], [8.115, 0.637, 16.299], [7.019, 0.436, 14.588], [4.611, 10.36, 17.291], [3.614, 0.994, 19.021], [1.752, 0.884, 14.753], [7.766, 3.713, 16.625], [5.244, 6.744, 12.86], [6.174, 7.288, 17.072], [7.293, 6.992, 13.333]]}, "structure_after_r2SCAN": {"cell_angstrom": [10.5, 10.5, 30.0], "elements": "Si O O O O Si O Si O O O O O O O O Si O O O O Si Si O Si Si Si Si O O O O O O O O O Si O O O Si Si O O O Si O Si Si Si Si O O Si O O O O O O O Si Si O O Si Si O Si O O Hf O O O Hf O O Hf O Hf Hf Hf O O O Hf Hf Hf O O O O O O O O O O O Hf O Hf Hf O O O Hf Hf O Hf O Hf O O O O O Hf Hf O O O O O Hf O O O O Hf Hf O Hf O O O O O O O Hf Hf Ho O Ho U O O O O Ho O O O O O Ho O Ho O O O O Ho U", "tags": "11111001100110100000000001110111011111111100100110011011011010110000000121211111112121121212121212212222112111111121222221222111221221112222122211111111111111111111111", "positions_angstrom": [[2.651, 9.702, 11.018], [5.82, 3.774, 11.3], [7.702, 8.911, 12.532], [2.595, 8.126, 10.764], [3.992, 10.427, 10.515], [8.188, 0.898, 6.971], [1.486, 5.811, 5.322], [4.837, 3.108, 12.427], [0.704, 7.151, 12.227], [5.612, 6.841, 7.319], [10.018, 4.666, 8.582], [8.278, 3.334, 10.431], [1.976, 2.729, 17.296], [2.063, 1.444, 7.942], [8.956, 9.073, 10.331], [3.98, 1.221, 5.994], [5.26, 0.381, 6.564], [0.76, 6.857, 7.638], [5.217, 0.581, 8.165], [10.128, 4.132, 6.075], [8.543, 2.496, 7.298], [6.962, 6.324, 8.117], [1.515, 7.2, 6.232], [6.756, 0.891, 6.159], [4.861, 9.972, 9.273], [1.912, 6.723, 11.223], [9.401, 2.158, 10.768], [5.659, 0.614, 14.08], [9.312, 0.175, 5.997], [4.534, 4.288, 13.524], [6.786, 7.777, 14.938], [3.004, 5.845, 12.012], [3.102, 7.544, 6.445], [10.212, 9.589, 12.653], [3.403, 2.571, 11.952], [2.39, 10.115, 12.546], [6.286, 9.432, 9.872], [8.472, 5.146, 15.98], [1.487, 0.02, 10.243], [10.238, 1.623, 9.414], [6.672, 5.407, 9.446], [3.366, 7.003, 16.005], [1.259, 4.335, 6.036], [4.125, 8.691, 8.58], [1.455, 5.845, 9.945], [7.865, 5.227, 7.252], [2.407, 1.551, 6.312], [10.108, 9.932, 16.383], [0.274, 8.218, 13.389], [0.943, 5.465, 8.459], [9.067, 4.085, 7.331], [7.758, 9.156, 9.248], [4.858, 9.884, 13.384], [0.387, 9.993, 7.861], [8.84, 9.8, 11.777], [10.142, 5.109, 15.953], [1.448, 0.438, 5.616], [8.599, 0.871, 11.453], [9.561, 7.558, 14.267], [7.754, 7.709, 8.55], [10.485, 2.618, 11.848], [8.077, 10.421, 8.316], [7.151, 4.505, 10.73], [4.054, 5.794, 13.242], [0.643, 8.482, 5.679], [5.111, 9.277, 6.24], [0.287, 9.986, 6.238], [4.492, 8.036, 7.123], [2.027, 2.975, 5.578], [0.948, 0.635, 8.863], [1.867, 4.512, 7.539], [3.263, 6.307, 14.558], [8.747, 9.745, 23.188], [4.558, 0.729, 15.368], [4.866, 9.738, 24.674], [1.076, 0.86, 18.903], [7.836, 9.445, 19.188], [6.936, 9.576, 17.321], [8.955, 9.706, 20.994], [2.44, 9.666, 19.428], [10.001, 2.115, 16.624], [5.29, 7.904, 20.599], [0.912, 0.984, 24.285], [1.117, 0.785, 16.691], [7.632, 0.996, 22.905], [9.652, 6.214, 20.927], [1.291, 4.64, 19.057], [6.164, 0.991, 24.299], [10.311, 4.322, 20.588], [3.504, 6.229, 23.194], [3.723, 9.789, 21.081], [2.058, 9.731, 24.712], [6.254, 2.621, 20.434], [4.867, 6.233, 24.676], [3.776, 6.288, 20.897], [2.059, 6.229, 24.713], [9.517, 8.402, 18.733], [7.312, 6.245, 24.726], [2.062, 2.73, 24.712], [0.974, 9.864, 20.876], [4.917, 4.489, 22.711], [0.915, 7.982, 24.29], [4.913, 0.986, 22.713], [0.914, 4.482, 24.288], [0.274, 3.802, 17.294], [8.293, 6.525, 16.829], [4.87, 2.741, 24.668], [7.74, 5.66, 11.782], [5.024, 1.0, 20.703], [10.366, 8.094, 20.536], [8.653, 0.977, 18.922], [10.25, 0.995, 20.491], [1.563, 7.808, 19.532], [2.583, 2.79, 19.325], [10.16, 0.996, 22.701], [3.745, 2.679, 21.107], [10.164, 7.99, 22.706], [4.917, 7.981, 22.716], [10.117, 9.745, 24.659], [6.163, 4.491, 24.301], [8.75, 6.245, 23.194], [9.423, 3.95, 18.797], [7.635, 7.993, 22.908], [7.312, 2.743, 24.721], [7.309, 9.743, 24.718], [6.253, 6.204, 21.084], [5.24, 4.602, 20.632], [6.247, 9.939, 20.413], [2.386, 0.982, 22.897], [10.118, 6.24, 24.667], [9.002, 2.766, 21.028], [8.748, 2.746, 23.19], [3.503, 9.732, 23.195], [1.057, 2.662, 20.709], [3.163, 9.81, 14.455], [2.554, 10.018, 17.296], [10.161, 4.493, 22.705], [2.39, 7.98, 22.904], [7.634, 4.498, 22.91], [2.386, 4.481, 22.899], [6.392, 1.642, 17.679], [10.12, 2.741, 24.661], [6.165, 7.989, 24.303], [3.502, 2.733, 23.19], [10.34, 7.739, 16.419], [4.148, 8.378, 18.902], [2.93, 6.249, 18.781], [7.491, 2.944, 18.696], [3.922, 4.265, 19.098], [1.424, 8.53, 14.499], [6.64, 4.641, 18.974], [5.668, 1.953, 13.184], [1.665, 1.723, 12.686], [4.071, 8.482, 15.82], [6.788, 7.751, 19.19], [7.786, 5.272, 14.527], [4.4, 6.245, 17.018], [1.928, 6.931, 16.795], [8.279, 0.644, 16.328], [7.14, 0.427, 14.642], [4.796, 10.416, 17.302], [3.836, 1.018, 19.051], [1.868, 0.919, 14.803], [7.905, 3.794, 16.703], [5.348, 6.706, 12.918], [6.307, 7.362, 17.108], [7.391, 6.983, 13.344]]}, "notes_on_the_results": {"known_limit": "Where our DFT code holds a lanthanide's 4f shell in the core, it uses pslibrary's PAW files with an added f projector. That projector was set by agreement with VASP, so a repeat in VASP isn't wholly independent. "}, "run_times": ["melt and quench of 2 cells with the learned potential PET-MAD, 64 runs (167 atoms): 2,405 to 5,706 s each on 4 vCPUs (AMD EPYC, Intel Xeon).", "r²SCAN relaxation in our DFT code, 128 runs (167 atoms): 357 to 2,439 s each on 16 vCPUs (AMD EPYC, Intel Xeon).", "HSE06 single point in our DFT code, 4 runs (167 atoms): 671 to 1,507 s each on 16 vCPUs (AMD EPYC, Intel Xeon)."]}